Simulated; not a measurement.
{"formula": "Ca4Ti3O10", "space_group": "I4/mmm", "property": "elastic stiffness", "method": {"name": "r²SCAN, from the stresses under small strains with the atoms relaxed, at 0 K", "program": "dft", "known_error": "In our tests of r²SCAN on semiconductors and insulators without moments, the bulk modulus was typically 6% from the measured one (167 crystals), and the shear modulus 4%, mostly too high (57)."}, "notes": ["The remaining notes are on the crystal's structure and ground state.", "The gap in r²SCAN is typically 20 to 30% too narrow, by our tests."], "caution": "Some of these results are doubtful; see the notes after them.", "structure": {"cell": {"a": 3.847, "c": 27.157}, "sites": [["Ca", "4e", 0, 0, 0.2968], ["Ca", "4e", 0, 0, 0.4309], ["Ti", "2a", 0, 0, 0], ["Ti", "4e", 0, 0, 0.1435], ["O", "4c", 0, 0.5, 0], ["O", "4e", 0, 0, 0.0709], ["O", "4e", 0, 0, 0.2141], ["O", "8g", 0, 0.5, 0.1418]], "relaxed_in": "r²SCAN", "starting_structure": "a calculated one from the Open Quantum Materials Database"}, "values": {"bulk_modulus_GPa": null, "shear_modulus_GPa": null, "young_modulus_GPa": null, "poisson_ratio": null, "elastically_stable": null, "elastic_constants_GPa": null, "density_g_per_cm3": 3.83}, "ground_state": {"method": "r²SCAN", "program": "dft", "energy_above_hull_meV_per_atom": 51, "magnetic_order": "none"}, "notes_on_the_results": {"notes": ["Two cells with opposite strains lie on average 0.06 meV per atom lower than they would if their stress were linear in the strain, so the stresses give no reliable elastic constants. That happens where the structure is a shallow saddle at 0 K, so that a small strain of either sign tips its atoms off their places.", "A linear fit to the stresses all the same gives, in GPa, C₁₁ = 326, C₁₂ = 75.1, C₁₃ = 102, C₃₃ = 316, C₄₄ = 87.1, C₆₆ = 95.4 (atoms relaxed under strains of about 1%, x along a and y in the plane of a and b). Hill's mean of those gives a bulk modulus of 169 GPa and a shear modulus of 99.0 GPa. These numbers may be far off, and don't count as results.", "The remaining notes are on the crystal's structure and ground state.", "Another structure of this formula, one from the Materials Project in space group Pbca, lies 44 meV per atom below the crystal."]}, "run_times": {"this_property": ["r²SCAN relaxation in a fixed cell for the elastic constants, 5 runs (17 atoms, 128 k-points): from 8 s (3 steps) to 26 s (9 steps) on 16 vCPUs (AMD EPYC), summing to 80 s."]}}